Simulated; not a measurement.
{"title": "AsH₃(g) → AsH₂* + H*, at the two atoms of one dimer (bare Ge and bare Ge) on Ge₀.₈₇₅Sn₀.₁₂₅(001)-2×1, strained to the lattice of Ge (−1.9%)", "sort": "dissociative adsorption", "process": "epitaxy on Ge₀.₈₇₅Sn₀.₁₂₅ from the vapour, or its doping, pretreatment or contamination", "equation": "AsH₃(g) → AsH₂* + H*", "surface": "Ge₀.₈₇₅Sn₀.₁₂₅(001)-2×1, strained to the lattice of Ge (−1.9%): rows of dimers, eight to a cell. It is clean. The site is the two atoms of one dimer (Ge and Ge), which are bare. In the equation, * marks a group on the surface.", "molecules": ["arsine"], "series": [{"series": "dissociative adsorption, as the crystal changes (reaction: AsH₃(g) → AsH₂* + H*; face: (001)-2×1; cover of the other sites: none; strain: that of growth on Ge; at the two atoms of one dimer (bare Ge and bare Ge))", "what_changes": "the crystal", "here": "Ge₀.₈₇₅Sn₀.₁₂₅"}, {"series": "dissociative adsorption, as the reaction changes (crystal: Ge₀.₈₇₅Sn₀.₁₂₅; face: (001)-2×1; cover of the other sites: none; strain: that of growth on Ge; at the two atoms of one dimer (bare Ge and bare Ge))", "what_changes": "the reaction", "here": "AsH₃(g) → AsH₂* + H*"}], "method": {"slab": "The slab has 7 atomic layers, and was built, before its strain, at the weighted mean of the r²SCAN+rVV10 lattice constants of Ge and Sn. Its atoms are in one fixed random arrangement, apart from the site's, and other arrangements would give other values. Its lowest two layers are held, as is the underside's ending of H. The top's reconstruction and cover were chosen, and weren't tested against others. For this record DFT relaxed all but the 64 held atoms of the slab's 144 (Sn₁₃Ge₉₉H₃₂), in a periodic cell of 16.00 by 16.00 Å at 90° (2.56 nm²) that is 25 Å high.", "dft": "Plane-wave PAW DFT in our DFT code, with a cutoff of 510 eV (around which the plane waves fade out), the single k-point (0.25, 0.25), Gaussian smearing of 0.02 eV and a dipole correction. Each gas is one molecule in a box, at the same cutoff. Structures were converged on r²SCAN+rVV10's own forces, to 0.03 eV/Å unless a doubt says otherwise, by our optimiser, in which a learned potential only chooses the next point. Each energy is then a single point with a search for lower electronic states, magnetic ones included. The values in HSE06-D3(BJ), rev-vdW-DF2 and RPBE are such single points on r²SCAN+rVV10's structures, and not those methods' own minima or saddles. RPBE has no dispersion term, so can put a state that dispersion binds, as it does a large adsorbed molecule, far too high.", "search": "Paths were searched with the potential PET-MAD (PET-MAD-S 1.6, learned from r²SCAN without spin), with D3(BJ) added. From 2 choices of reacting atoms it relaxed 216 poses with the bonds half made, tried to climb from 26 of them to saddles, and drove the bonds from 20 other starts, and found 44 paths, repeats included. Some of those tries were on this slab with its other bare atoms of group IV capped by H, since the potential can let them catch the fragments. A saddle from there was only a first guess on the bare slab. 2 of the lowest paths were then tried in DFT. The record gives one that runs downhill from the gas if there is one, and otherwise the lowest, preferring those without side reactions. Each saddle has a negative curvature in DFT, and was followed down on both sides. A lower path, or another reaction altogether, may exist. Any barrier between the gas and the path's start wasn't searched for in DFT.", "zero_point_terms": "They are harmonic, from the vibrations of 10 atoms at and around the reacting bonds, with all the others held. Each is for r²SCAN+rVV10's own states, and needn't suit a method whose value is between others.", "warnings": "The optimiser's points go through the program's interface for dynamics, which can warn of a trajectory's energy whenever the search jumps to an unrelated structure. A real change of electronic state at a given structure shows against its single point, and is then listed as a doubt."}, "known_errors": ["This sort of step missed our check against measurements. Against 3 measured activation energies of hydrides' and HCl's sticking on Si(001) and Ge(001), with zero-point terms added and the lowest of our mechanisms for each, r²SCAN+rVV10 was off by 0.33 eV on average (98% of their mean size), and too low in each. On the same structures the error was 0.26 eV (77%) in HSE06-D3(BJ), 0.21 eV (62%) in rev-vdW-DF2, 0.19 eV (57%) in RPBE. An apparent activation energy of sticking is only a rough measure of the saddle's energy from the gas.", "In 94 random steps of this kind, a second search with two to four times the tries found a path more than 0.1 eV lower, or one with no barrier, in 6, where barriers averaged 1.0 eV. Six slower ones hadn't ended, and neither search can find a mechanism that wasn't among its routes.", "On our structures, mostly of non-metals, VASP's single points repeated 133 of r²SCAN+rVV10's barriers to 0.008 eV on average (1% of their mean size), and 159 reaction energies to 0.012 eV (1%). A finer k-mesh moved such values by under 0.01 eV on average (under 1%), and by 0.17 eV at most.", "Energies are electronic ones, extrapolated to no smearing, with no zero-point, thermal or entropy terms and no spin–orbit coupling. They hold for this slab and coverage, and the slab's size wasn't varied for this case."], "reacting_bonds": {"site_and_mechanism": "AsH₂ goes to a surface Ge atom and H to the other", "bonds_to_form": ["As145–Ge11", "H146–Ge12"], "bonds_to_break": ["As145–H146"]}, "outcome": "One saddle was found on the path.", "values": [{"quantity": "barrier", "definition": "The energy of the saddle less that of the path's start.", "eV": {"r²SCAN+rVV10": 0.71, "HSE06-D3(BJ)": 0.8, "rev-vdW-DF2": 0.74, "RPBE": 0.74}, "agreement": "The slab's 3 methods with dispersion span 0.09 eV, or 13% of r²SCAN+rVV10's value.", "zero_point_term_to_add_eV": {"r²SCAN+rVV10": -0.09}}, {"quantity": "saddle's energy from the gas", "definition": "The energy of the saddle less that of the reactants apart. It's negative where the saddle lies below the gas's level.", "eV": {"r²SCAN+rVV10": -0.08, "HSE06-D3(BJ)": -0.13, "rev-vdW-DF2": 0.15, "RPBE": 0.55}, "agreement": "The slab's 3 methods with dispersion disagree on the sign, and span 0.28 eV. RPBE, without dispersion, has the opposite sign to r²SCAN+rVV10.", "zero_point_term_to_add_eV": {"r²SCAN+rVV10": -0.03}}, {"quantity": "reverse barrier", "definition": "The energy of the saddle less that of the path's end.", "eV": {"r²SCAN+rVV10": 1.64, "HSE06-D3(BJ)": 1.66, "rev-vdW-DF2": 1.49, "RPBE": 1.54}, "agreement": "The slab's 3 methods with dispersion span 0.17 eV, or 10% of r²SCAN+rVV10's value.", "zero_point_term_to_add_eV": {"r²SCAN+rVV10": -0.07}}, {"quantity": "adsorption energy", "definition": "The energy of the path's start less that of the reactants apart. It's negative where the gas binds. In that state Ge11–As145 formed already, though none of the step's bonds has parted. Only places near the reacting sites were searched.", "eV": {"r²SCAN+rVV10": -0.8, "HSE06-D3(BJ)": -0.93, "rev-vdW-DF2": -0.59, "RPBE": -0.19}, "agreement": "The slab's 3 methods with dispersion agree on the sign, and span 0.34 eV, or 43% of r²SCAN+rVV10's value. RPBE, without dispersion, has the same sign as r²SCAN+rVV10.", "zero_point_term_to_add_eV": {"r²SCAN+rVV10": 0.06}}, {"quantity": "reaction energy", "definition": "The energy of the path's end less that of the reactants apart. It's negative where the step releases energy. The product is the minimum in which this path ends, and may not be the lowest.", "eV": {"r²SCAN+rVV10": -1.73, "HSE06-D3(BJ)": -1.79, "rev-vdW-DF2": -1.35, "RPBE": -0.99}, "agreement": "The slab's 3 methods with dispersion agree on the sign, and span 0.44 eV, or 25% of r²SCAN+rVV10's value. RPBE, without dispersion, has the same sign as r²SCAN+rVV10.", "zero_point_term_to_add_eV": {"r²SCAN+rVV10": 0.04}}], "rate_constants": {"about": "log₁₀ of rates in s⁻¹ over one saddle at one site, by harmonic transition-state theory. Each takes its method's energies, and r²SCAN+rVV10's quantum vibrations of the atoms that the zero-point terms cover, with those under 50 cm⁻¹ raised to that. The spread is that of the methods with dispersion. It isn't the whole error, since tunnelling, other paths, anharmonic motion and the other atoms' entropy are left out. None is given where a barrier is too low for the theory, or from a molecule that the method binds by under 3kT. They haven't been checked against measurements, and aren't rates of growth or etching.", "tables": [{"of": "From the gas over the saddle. It's for a free site and an ideal gas at 1 Torr, and holds while adsorbed molecules mostly desorb again. None is given where they would mostly fill the site.", "rates": [{"celsius": 300, "log10_per_second": {"r²SCAN+rVV10": 2.7, "HSE06-D3(BJ)": 3.1, "rev-vdW-DF2": 0.7, "RPBE": -2.9}, "spread_in_decades": 2.4}, {"celsius": 400, "log10_per_second": {"r²SCAN+rVV10": 2.7, "HSE06-D3(BJ)": 3.0, "rev-vdW-DF2": 1.0, "RPBE": -2.1}, "spread_in_decades": 2.0}, {"celsius": 500, "log10_per_second": {"r²SCAN+rVV10": 2.7, "HSE06-D3(BJ)": 2.9, "rev-vdW-DF2": 1.2, "RPBE": -1.5}, "spread_in_decades": 1.7}]}, {"of": "From the path's start over the saddle. The molecule can desorb instead, so this doesn't rank gases by how readily they react.", "rates": [{"celsius": 300, "log10_per_second": {"r²SCAN+rVV10": 6.7, "HSE06-D3(BJ)": 5.9, "rev-vdW-DF2": 6.5, "RPBE": null}, "spread_in_decades": 0.8}, {"celsius": 400, "log10_per_second": {"r²SCAN+rVV10": 7.5, "HSE06-D3(BJ)": 6.9, "rev-vdW-DF2": 7.4, "RPBE": null}, "spread_in_decades": 0.6}, {"celsius": 500, "log10_per_second": {"r²SCAN+rVV10": 8.2, "HSE06-D3(BJ)": 7.6, "rev-vdW-DF2": 8.0, "RPBE": null}, "spread_in_decades": 0.6}]}, {"of": "Backwards from the path's end over the saddle.", "rates": [{"celsius": 300, "log10_per_second": {"r²SCAN+rVV10": -1.0, "HSE06-D3(BJ)": -1.2, "rev-vdW-DF2": 0.3, "RPBE": -0.1}, "spread_in_decades": 1.5}, {"celsius": 400, "log10_per_second": {"r²SCAN+rVV10": 1.1, "HSE06-D3(BJ)": 1.0, "rev-vdW-DF2": 2.2, "RPBE": 1.8}, "spread_in_decades": 1.2}, {"celsius": 500, "log10_per_second": {"r²SCAN+rVV10": 2.6, "HSE06-D3(BJ)": 2.5, "rev-vdW-DF2": 3.6, "RPBE": 3.3}, "spread_in_decades": 1.1}]}]}, "states": {"about": "All of these are r²SCAN+rVV10's, unless a key names another method. An atom's number is its place in the cell, and a bonded neighbour is any atom within about 1.3 times the sum of the covalent radii, which at a saddle can be a mere contact. Energies count from the surface before the step, with any arriving gas far away. An imaginary wavenumber is from DFT's curvature along a direction that the optimiser's model gave, so its size is a lower limit. Stiff vibrations are the harmonic ones above 1300 cm⁻¹, of the atoms around the reacting bonds alone. Bader's charges are left out where their basins were doubtful, and on a slab with covalent bonds between like atoms, where their signs can mislead. Löwdin's are on another scale, and are too positive by the electrons that their orbitals miss, as their mean shows. A slab's gap and edges are those of the whole thin slab at its k-points, surface states and underside included, so they aren't the material's own. Those points omit Γ, so they can overstate even the slab's gap, and serve only to compare states. Where a molecule has no bound empty level, its LUMO is a state of its box. The dipole is the whole cell's, and is positive where its positive end is on top.", "in_order": [{"state": "the surface before the step", "is": "a minimum", "bonded_neighbours_Å": {"Ge11": "Ge27 2.41, Ge12 2.51, Sn23 2.60", "Ge12": "Ge11 2.51, Ge24 2.52, Ge28 2.54"}, "loewdin_charges_e": {"Ge11": 0.14, "Ge12": -0.07, "mean of all atoms": 0.03}, "gap_eV": {"r²SCAN+rVV10": 0.67, "HSE06-D3(BJ)": 1.02}, "band_edges_from_the_vacuum_eV": {"r²SCAN+rVV10": {"highest_filled": -5.02, "lowest_empty": -4.35}, "HSE06-D3(BJ)": {"highest_filled": -5.11, "lowest_empty": -4.09}}, "dipole_e_Å": 0.01}, {"state": "the arriving gas", "is": "a molecule of AsH₃", "lengths_Å": {"As145–H146": 1.52}, "stiff_vibrations_per_cm": [2189, 2204, 2204], "bonded_neighbours_Å": {"As145": "H148 1.52, H147 1.52, H146 1.52", "H146": "As145 1.52"}, "loewdin_charges_e": {"As145": 0.09, "H146": 0.03, "mean of all atoms": 0.04}, "homo_lumo_gap_eV": {"r²SCAN+rVV10": 6.79, "HSE06-D3(BJ)": 6.85}}, {"state": "the path's start", "is": "a minimum", "energy_eV": -0.8, "lengths_Å": {"As145–Ge11": 2.53, "H146–Ge12": 4.43, "As145–H146": 1.5}, "stiff_vibrations_per_cm": [2225, 2251, 2253], "bonded_neighbours_Å": {"Ge11": "Ge27 2.44, Ge12 2.57, As145 2.53, Sn23 2.64", "Ge12": "Ge24 2.53, Ge28 2.54, Ge11 2.57", "As145": "H146 1.50, H148 1.50, H147 1.50, Ge11 2.53", "H146": "As145 1.50"}, "loewdin_charges_e": {"Ge11": 0.0, "Ge12": -0.1, "As145": 0.41, "H146": 0.06, "mean of all atoms": 0.03}, "gap_eV": {"r²SCAN+rVV10": 0.65, "HSE06-D3(BJ)": 1.0}, "dipole_e_Å": 0.48}, {"state": "the saddle", "is": "a saddle", "energy_eV": -0.08, "lengths_Å": {"As145–Ge11": 2.47, "H146–Ge12": 2.01, "As145–H146": 1.69}, "angles_deg": {"H146–As145–Ge11": 85, "As145–H146–Ge12": 118}, "imaginary_wavenumber_per_cm": 848, "stiff_vibrations_per_cm": [2090, 2243], "bonded_neighbours_Å": {"Ge11": "Ge27 2.42, Ge12 2.54, As145 2.47, Sn23 2.61", "Ge12": "Ge24 2.49, Ge28 2.50, Ge11 2.54", "As145": "H147 1.50, H148 1.52, H146 1.69, Ge11 2.47", "H146": "As145 1.69"}, "loewdin_charges_e": {"Ge11": -0.03, "Ge12": -0.09, "As145": 0.26, "H146": 0.05, "mean of all atoms": 0.03}, "gap_eV": {"r²SCAN+rVV10": 0.66, "HSE06-D3(BJ)": 1.0}, "dipole_e_Å": 0.34}, {"state": "the path's end", "is": "a minimum", "energy_eV": -1.73, "lengths_Å": {"As145–Ge11": 2.44, "H146–Ge12": 1.54, "As145–H146": 3.92}, "stiff_vibrations_per_cm": [2048, 2144, 2158], "bonded_neighbours_Å": {"Ge11": "Ge27 2.43, Ge12 2.49, As145 2.44, Sn23 2.62", "Ge12": "H146 1.54, Ge24 2.46, Ge28 2.47, Ge11 2.49", "As145": "H148 1.52, H147 1.52, Ge11 2.44", "H146": "Ge12 1.54"}, "loewdin_charges_e": {"Ge11": 0.01, "Ge12": 0.11, "As145": 0.05, "H146": -0.02, "mean of all atoms": 0.03}, "gap_eV": {"r²SCAN+rVV10": 0.67, "HSE06-D3(BJ)": 1.02}, "dipole_e_Å": 0.02}]}, "structures": {"about": "Positions in Å of the reacting groups and the atoms that hold them, with the vacuum along +z. The slab is periodic in its plane, so two bonded atoms may be printed a cell apart. The minima and saddles are r²SCAN+rVV10's.", "the path's start": "Ge11 9.02 8.22 15.61; Ge12 11.50 8.13 16.26; Sn23 8.04 5.97 14.65; Ge24 11.86 6.14 14.74; Ge27 8.29 10.25 14.46; Ge28 11.99 9.93 14.53; As145 7.74 8.50 17.77; H146 8.15 9.47 18.84; H147 7.54 7.27 18.62; H148 6.31 8.91 17.60", "the saddle": "Ge11 8.88 8.23 15.63; Ge12 11.39 8.10 16.02; Sn23 8.03 5.95 14.69; Ge24 11.88 6.06 14.70; Ge27 8.27 10.27 14.50; Ge28 12.00 9.99 14.50; As145 9.00 8.52 18.09; H146 10.67 8.60 17.84; H147 8.90 7.14 18.66; H148 8.03 9.25 19.01", "the path's end": "Ge11 8.77 8.25 15.86; Ge12 11.26 8.11 15.80; Sn23 8.06 6.03 14.67; Ge24 11.87 6.02 14.67; Ge27 8.30 10.22 14.52; Ge28 11.99 10.05 14.46; As145 8.12 8.58 18.20; H146 11.90 8.18 17.20; H147 8.22 7.09 18.47; H148 6.65 8.46 17.84"}, "run_times": ["relaxations with the learned potential PET-MAD and D3(BJ) (144 atoms): 93 s on 8 vCPUs (AMD EPYC).", "r²SCAN+rVV10 relaxation in our DFT code, with the learned potential PET-MAD choosing the steps, 6 runs (144 to 148 atoms): 136 to 292 s each on 16 vCPUs (AMD EPYC).", "r²SCAN+rVV10 single point in our DFT code, with a search for lower electronic states, 9 runs (144 to 148 atoms): 221 to 365 s each on 16 vCPUs (AMD EPYC).", "search for the step's paths with the learned potential PET-MAD and D3(BJ), 2 runs (148 to 162 atoms): 2,240 to 3,373 s each on 16 vCPUs (AMD EPYC, Intel Xeon).", "r²SCAN+rVV10 relaxation of a molecule in our DFT code, with the learned potential PET-MAD choosing the steps (4 atoms): 14 s on 8 vCPUs (AMD EPYC).", "r²SCAN+rVV10 single point of a molecule in our DFT code, with a search for lower electronic states (4 atoms): 15 s on 8 vCPUs (AMD EPYC).", "r²SCAN+rVV10 search for saddles and their ends in our DFT code, with the learned potential PET-MAD choosing the steps (148 atoms): 1,533 s on 16 vCPUs (AMD EPYC).", "rev-vdW-DF2 single point of a molecule in our DFT code, with a search for lower electronic states (4 atoms): 11 s on 8 vCPUs (AMD EPYC).", "RPBE single point of a molecule in our DFT code, with a search for lower electronic states (4 atoms): 7 s on 8 vCPUs (AMD EPYC).", "HSE06-D3(BJ) single point of a molecule in our DFT code, with a search for lower electronic states (4 atoms): 12 s on 8 vCPUs (AMD EPYC).", "rev-vdW-DF2 single point in our DFT code, with a search for lower electronic states (144 atoms): 269 s on 16 vCPUs (AMD EPYC).", "RPBE single point in our DFT code, with a search for lower electronic states (144 atoms): 300 s on 16 vCPUs (Intel Xeon).", "HSE06-D3(BJ) single point in our DFT code, with a search for lower electronic states (144 atoms): 34 s on one H200.", "rev-vdW-DF2 single points on 3 structures in our DFT code, with a search for lower electronic states (148 atoms): 1,359 s on 16 vCPUs (Intel Xeon).", "RPBE single points on 3 structures in our DFT code, with a search for lower electronic states (148 atoms): 502 s on 16 vCPUs (AMD EPYC).", "HSE06-D3(BJ) single points on 3 structures in our DFT code, with a search for lower electronic states (148 atoms): 105 s on one H200.", "r²SCAN+rVV10 force constants by finite differences in our DFT code, 4 runs (144 to 148 atoms): 788 to 2,931 s each on 16 vCPUs (AMD EPYC, Intel Xeon).", "r²SCAN+rVV10 force constants by finite differences in our DFT code (4 atoms): 38 s on 8 vCPUs (AMD EPYC)."]}